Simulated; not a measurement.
{"formula": "CaIrInGa", "space_group": "Cmc2_1", "property": "Mössbauer parameters", "of": {"nucleus": "193Ir"}, "method": {"name": "r²SCAN", "program": "dft", "known_error": "These runs use's own PAW data, which differ from the ground state's."}, "notes": ["Spin–orbit coupling is left out, which can move the gradients at and beside Ir and In. In our tests it moved some heavy elements' by next to nothing, and Bi's in Bi₂Se₃ by over half."], "structure": {"cell": {"a": 4.265, "b": 10.487, "c": 7.396}, "sites": [["Ca", "4a", 0, 0.0703, 0], ["Ir", "4a", 0, 0.2123, 0.474], ["In", "4a", 0, 0.3654, 0.1791], ["Ga", "4a", 0, 0.3332, 0.7843]], "relaxed_in": "r²SCAN", "starting_structure": "a calculated one from the Open Quantum Materials Database"}, "values": {"sites": {"Ir": {"isomer_shift_mm_per_s": 0.5, "quadrupole_splitting_mm_per_s": 1.48, "Vzz_1e21_V_per_m2": 9.55, "asymmetry": 0.17, "Vzz_axis": "at 76° to its shortest bond (to Ga)"}}}, "ground_state": {"method": "r²SCAN", "program": "dft", "energy_above_hull_meV_per_atom": 51, "magnetic_order": "none"}, "notes_on_the_results": {"notes": ["The parameters are for atoms at rest. Velocities are for the γ ray of 73 keV. The splitting has the sign of eQVzz, for the ground level's tabulated quadrupole moment Q of +751 mb (Stone, IAEA, INDC(NDS)-0833, 2021).", "By Löwdin's projections in the DFT code, Ir's d orbitals hold 8.24 electrons, and dxy + dx²−y² − (dxz + dyz)/2 − dz² is −0.11, with z along the axis of Vzz. These counts move charge from anions to cations, so they compare only between sites with like neighbours, and to about 0.03 electron. A positive imbalance makes Vzz more positive, but uneven p orbitals, which aren't counted, often outweigh it.", "The isomer shift is against Ir metal, from the density at the nucleus by a straight line that is fitted to the measured shifts of 7 sites. So few sites make the known error itself unsure, and five of them are complex ions, which we calculated in salts of our own choice."]}, "run_times": {"this_property": ["r²SCAN single point with electric field gradients (8 atoms, 2,520 k-points): 2.1 min on 4 vCPUs (Intel Xeon).", "r²SCAN single point with electric field gradients on a coarser k-mesh as a check (8 atoms, 1,344 k-points): 45 s on 4 vCPUs (Intel Xeon).", "r²SCAN single point (8 atoms, 540 k-points): 39 s on 4 vCPUs (AMD EPYC).", "Together these used 14 vCPU-minutes."]}}